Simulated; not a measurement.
{"formula": "LaS", "space_group": "Fm-3m", "property": "surface energy and work function", "of": {"face": "(1 1 0)", "termination": "LaS, with LaS at 2.07 Å beneath it as cut"}, "method": {"name": "r²SCAN+rVV10 on a slab", "program": "dft", "known_error": "In our r²SCAN tests, work functions were 0.2 eV too low on average and up to 0.7 (37 faces of 16 crystals), and five elements' mean surface energies within 21% of measurement; compounds' are untested."}, "notes": ["The surface stress is rough: in our test on one face of a metal, it went from 0.8 to 1.9 N/m with the mesh and the thickness.", "The cut breaks 16.4 La–S (2.93 Å) bonds per nm², for the two new faces together.", "The slab is bare and stoichiometric. A learned potential (PET-OMat) chose its cut and starting positions, from which r²SCAN+rVV10 relaxed it. A reconstruction may have been missed, and no other thickness was tried."], "values": {"surface_energy_J_per_m2": 1.3, "work_function_eV": 2.14, "tensile_surface_stress_averaged_over_directions_N_per_m": 1.1, "outer_atoms_move_out_from_slab_middle_A": {"La": -0.18, "S": 0.04}}, "measured": ["Measured on LaS (phase not stated): work function 3.73 eV (1500 K, thermionic emission).", "Measured on LaS (phase not stated): work function 4.15 eV (1700 K, thermionic emission)."], "structure": {"cell": {"a": 5.866}, "sites": [["La", "4a", 0, 0, 0], ["S", "4b", 0.5, 0.5, 0.5]], "relaxed_in": "r²SCAN+rVV10", "starting_structure": "a measured one from the Crystallography Open Database", "slab": {"atoms": 16, "thickness_A": 16.6, "surface_cell": {"a": 4.15, "b": 5.87, "gamma": 90.0}}}, "ground_state": {"method": "r²SCAN+rVV10", "program": "dft", "energy_above_hull_meV_per_atom": 0, "magnetic_order": "none"}, "notes_on_the_results": {"notes": ["Another cut of this face gives 1.19 J/m²."]}, "run_times": {"this_property": ["The learned potential PET-OMat, first guess at the structure, which DFT may not use (2 atoms): 11 s on 4 vCPUs (AMD EPYC).", "The learned potential PET-OMat, screening and relaxations of candidate slabs, 3 runs (at most 112 atoms): from 21 s (1 face) to 33 s (7 faces) on 16 vCPUs, summing to 77 s.", "r²SCAN+rVV10 relaxation in a fixed cell, 5 runs (cell with vacuum): from 9 s (10 atoms, 81 k-points, 4 steps) to 36 s (32 atoms, 35 k-points, 5 steps) on 16 vCPUs (AMD EPYC), summing to 1.9 min.", "r²SCAN+rVV10 single point, 6 runs: from 17 s (2 atoms, 4,508 k-points) to 47 s (4 atoms, 2,240 k-points) on 4 vCPUs (AMD EPYC), summing to 3.1 min.", "r²SCAN+rVV10 single point, 4 runs (cell with vacuum): from 15 s (10 atoms, 196 k-points) to 40 s (20 atoms, 112 k-points) on 16 vCPUs (AMD EPYC), summing to 1.9 min.", "Together these used 94 vCPU-minutes.", "These runs were for 5 cuts of its faces together."]}}